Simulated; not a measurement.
{"formula": "Pd4Au5Bi", "space_group": "C2/m", "property": "Bader charges", "method": {"name": "r²SCAN, with Bader's analysis of the density", "program": "our DFT code", "known_error": "In our tests on over 100 crystals, our DFT code's and VASP's mean charges of an element differed by 0.01 e in the median, and by about 0.3 e at most, in perchlorates, where our DFT code's match a calculation with all the electrons."}, "notes": ["Sites are numbered by element in the order of the structure's list, and are given only where an element's atoms differ by 0.05 e or more.", "A Bader charge is not an oxidation state: in a salt it's usually smaller, and in an alloy it also counts how the atoms share the space.", "Our own script averages the atoms' charges, and gives any maximum of the density on a bond between two like atoms of a non-metal or metalloid to those atoms.", "Electrons between the atoms, as in an electride, count as an atom's unless the density has a maximum there.", "The values leave out spin–orbit coupling."], "structure": {"cell": {"a": 13.904, "b": 4.275, "c": 6.95, "beta": 117.8}, "sites": [["Pd", "4i", 0.1781, 0, 0.9225], ["Pd", "4i", 0.4762, 0, 0.2429], ["Au", "2a", 0, 0, 0], ["Au", "4i", 0.3086, 0, 0.3754], ["Au", "4i", 0.3381, 0, 0.7987], ["Bi", "2c", 0, 0, 0.5]], "relaxed_in": "r²SCAN", "starting_structure": "a calculated one from the Alexandria database"}, "values": {"mean_charges_e": {"Pd": -0.04, "Au": -0.12, "Bi": 0.77}, "charges_of_unlike_sites_e": {"Pd1": -0.01, "Pd2": -0.07}, "mean_basin_volumes_Å3": {"Pd": 15.7, "Au": 19.9, "Bi": 20.3}}, "ground_state": {"method": "r²SCAN", "program": "our DFT code", "energy_above_hull_meV_per_atom": 95, "magnetic_order": "none"}, "run_times": {"this_property": ["Our DFT code, r²SCAN single point with Bader charges (10 atoms, 480 k-points): 22 s on 16 vCPUs (Intel Xeon)."]}}